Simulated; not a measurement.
{"formula": "Ni6MnO8", "space_group": "Fm-3m", "property": "surface energy and band edges", "of": {"face": "(2 1 0)", "terminations": ["O, with 2 Ni (out of Ni2MnO2) at 0.16 Å and O at 0.32 Å beneath it as cut", "MnO2 (out of Ni2MnO2), with Ni4O4 at 0.93 Å beneath it as cut"]}, "method": {"name": "r²SCAN+U (U = 2.4 eV on Ni and 1.7 eV on Mn) on a slab", "program": "dft"}, "notes": ["The cut isn't flat, but goes round some atoms.", "The cut breaks 23.2 Ni–O (2.08 to 2.09 Å) and 3.9 Mn–O (1.91 Å) bonds per nm², for the two new faces together.", "The slab's two sides differ, so its energy and stress are their means, and any pair of numbers is in the order of the terminations.", "With a U, the d or f electrons at a face may have several states, and no other was sought.", "The slab is bare and stoichiometric. A learned potential (PET-OMat) chose its cut.", "The remaining notes are on the crystal's structure and ground state.", "In our tests on oxides, the gap in r²SCAN with a U missed measured ones by 0.5 eV on average, and was about as often too wide as too narrow.", "r²SCAN+U can choose the wrong magnetic order, or give one to a crystal that really has none."], "caution": "Some of these results are doubtful; see the notes after them.", "structure": {"cell": {"a": 8.333}, "sites": [["Ni", "24d", 0, 0.25, 0.25], ["Mn", "4a", 0, 0, 0], ["O", "8c", 0.25, 0.25, 0.25], ["O", "24e", 0.2287, 0, 0]], "relaxed_in": "r²SCAN+U (U = 2.4 eV on Ni and 1.7 eV on Mn)", "starting_structure": "a measured one from the Crystallography Open Database", "slab": {"atoms": 135, "thickness_A": 16.8, "surface_cell": {"a": 8.33, "b": 10.21, "gamma": 66.0}}}, "values": {"mean_surface_energy_J_per_m2": null, "ionisation_energy_eV": null, "electron_affinity_eV": null}, "ground_state": {"method": "r²SCAN+U", "program": "dft", "energy_above_hull_meV_per_atom": 1, "magnetic_order": "ferrimagnetic", "kind_of_order_is_decided_in_this_method": false}, "notes_on_the_results": {"notes": ["As cut, the slab has an electric field inside, from a polar cut or from charge that passes between its sides, and it wasn't relaxed. Another termination of this face needn't have one. Such a field tilts a slab's levels, and makes its energy depend on its thickness. So its figures are unreliable, and none is given as a value.", "The remaining notes are on the crystal's structure and ground state.", "The magnetic order is undecided, since most of the net moment is that of Mn spins, alone or in chains or layers, on which the other spins' couplings largely cancel, and no order was obtained that differs only in that these alternate.", "In its magnetic order, a distortion strains the crystal by up to 0.3%, which is averaged out in the structure that is given."], "on_the_method": {"known_error": "None applies, since it gives no value."}}, "run_times": {"this_property": ["The learned potential PET-OMat, first guess at the structure, which DFT may not use (15 atoms): 9 s on 4 vCPUs (AMD EPYC).", "The learned potential PET-OMat, screening and relaxations of candidate slabs, 3 runs: from 52 s (at most 96 atoms, 1 face) to 2.8 min (at most 96 atoms, 6 faces) on 16 vCPUs, summing to 5.5 min.", "r²SCAN+U single point, 6 runs (spin-polarised): from 26 s (45 atoms, 9 k-points, cell with vacuum) to 4.7 min (135 atoms, 6 k-points, cell with vacuum) on 16 vCPUs (AMD EPYC), summing to 16 min.", "r²SCAN+U single point (15 atoms, 78 k-points, spin-polarised): 43 s on 4 vCPUs (AMD EPYC).", "r²SCAN+U single point, 2 runs (135 atoms, 42 k-points, spin-polarised, cell with vacuum): 17 to 19 min each on 32 vCPUs (AMD EPYC).", "r²SCAN+U single point, 2 runs (spin-polarised): 47 s (15 atoms, 96 k-points) and 4.5 min (45 atoms, 16 k-points, cell with vacuum) on 4 vCPUs (Intel Xeon).", "r²SCAN+U relaxation in a fixed cell (45 atoms, 9 k-points, spin-polarised, cell with vacuum, 5 steps): 6 s on one H100 GPU.", "r²SCAN+U relaxation in a fixed cell (75 atoms, 9 k-points, spin-polarised, cell with vacuum, 4 steps): 91 s on 16 vCPUs (AMD EPYC).", "r²SCAN+U single point with band energies (75 atoms, 16 k-points, bands at 28 k-points, spin-polarised, cell with vacuum): 5.3 min on 16 vCPUs (AMD EPYC).", "r²SCAN+U single point with band energies (15 atoms, 4×4×4 k-mesh, bands at 1 k-point, spin-polarised): 12 s on 4 vCPUs (AMD EPYC).", "HSE06 single point with band energies (15 atoms, 4×4×4 k-mesh, bands at 1 k-point, spin-polarised): 2.8 min on 16 vCPUs (Intel Xeon).", "HSE06 single point (45 atoms, 9 k-points, spin-polarised, cell with vacuum): 3.5 min on 16 vCPUs (AMD EPYC).", "Together these used 29 vCPU-hours and 6 s of an H100.", "These runs were for 3 cuts of its faces together."]}}